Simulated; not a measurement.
{"formula": "La2GeRuO8", "space_group": "C2", "property": "band gap and magnetic moments under pressure", "method": {"name": "r²SCAN, from cells of slightly less and more volume with the shape and atoms relaxed, at 0 K", "program": "dft", "known_error": "In our tests of r²SCAN on nine mostly stiff crystals without moments, the gap's dE/d ln V was on average 1.0 eV from the measured one and its dE/dP 7 meV per GPa, though a soft crystal's error per GPa can be many times that, and those tests say nothing of a magnet's slopes."}, "notes": ["The remaining notes are on the crystal's structure and ground state.", "r²SCAN can choose the wrong magnetic order, or give one to a crystal that really has none."], "caution": "Some of these results are doubtful; see the notes after them.", "values": {"gap_slope_with_pressure_meV_per_GPa": -2.0, "gap_slope_with_log_volume_eV": 0.26, "least_direct_gap_slope_with_log_volume_eV": 0.27, "log_moment_slope_with_log_volume": 0.13, "hydrostatic_bulk_modulus_GPa": 133}, "structure": {"cell": {"a": 7.178, "b": 11.668, "c": 5.023, "beta": 130.2}, "sites": [["La", "2a", 0, 0, 0], ["La", "2b", 0, 0.2664, 0.5], ["Ge", "2a", 0, 0.5164, 0], ["Ru", "2b", 0, 0.7232, 0.5], ["O", "4c", 0.1292, 0.8288, 0.3973], ["O", "4c", 0.1495, 0.4295, 0.9036], ["O", "4c", 0.2043, 0.5989, 0.3915], ["O", "4c", 0.2347, 0.175, 0.0744]], "relaxed_in": "r²SCAN", "starting_structure": "a guess, made by putting other elements into another crystal's structure, and relaxing or resizing it with learned potentials"}, "ground_state": {"method": "r²SCAN", "program": "dft", "energy_above_hull_meV_per_atom": 20, "band_gap_eV": 0.71, "magnetic_order": "antiferromagnetic"}, "notes_on_the_results": {"notes": ["With 2% less and more volume (steps of 0.02 in ln V), and the shape and atoms relaxed, in the same magnetic order, the pressure changes by +2.81 and −2.53 GPa, which is a bulk modulus of 133 GPa. Each 1% of volume changes a by 0.32%, b by 0.45% and c by 0.38%, and the angles too.", "The r²SCAN gap changes by −4 meV when squeezed and by +7 meV when stretched, so dE/d ln V is 0.26 eV and dE/dP is −2.0 meV per GPa.", "The least direct gap changes by −4 meV when squeezed and by +7 meV when stretched, so its dE/d ln V is 0.27 eV and its dE/dP is −2.0 meV per GPa.", "The integral of the spin density's size, which is 0.17 μB per atom, changes by −0.26% when squeezed and by +0.26% when stretched, so d ln m/d ln V is 0.13.", "Its elastic constants didn't settle whether the structure is mechanically stable, and these results are for it with its symmetry kept.", "A slope of under 1 eV in the volume is within the method's error, so even its sign is unsure.", "The remaining notes are on the crystal's structure and ground state.", "Without a U, the gap in r²SCAN of a compound with moments on an open d shell can be several times too narrow.", "The ground state leaves out spin–orbit coupling, which is strong on Ru, and can change or remove the moments, and with them the order and any gap."]}, "run_times": {"this_property": ["r²SCAN relaxation in a fixed cell, 7 runs (24 atoms, 128 k-points, spin-polarised): from 64 s (4 steps) to 2.7 min (6 steps) on 16 vCPUs (AMD EPYC), summing to 11 min.", "r²SCAN single point with band energies, 3 runs (24 atoms, 128 k-points, bands at 43 k-points, spin-polarised): 42 to 54 s each on 16 vCPUs (AMD EPYC), summing to 2.3 min.", "Together these used 3.6 vCPU-hours."]}}